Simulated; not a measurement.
{"formula": "Li2GeO3", "space_group": "Cmc2_1", "property": "lattice thermal conductivity", "of": {"temperature_K": 300}, "method": {"name": "the phonons' Boltzmann equation with three-phonon, four-phonon and isotope scattering, and wave-like tunnelling between branches, on forces from r²SCAN", "program": "The DFT code, phono3py 4.13 and FourPhonon 1.3, with our own scripts for the force constants", "known_error": "In our test of r²SCAN near 300 K on 44 crystals that are bonded in three dimensions, it lay typically 13% above single crystals' measured values and 50% above polycrystals', and one in ten was off by a factor of 2."}, "notes": ["The conductivity is a mean over directions, for the perfect lattice as it is at 0 K, whether or not that survives to this temperature.", "The force constants were fitted to the forces in 118 randomly displaced supercells, with Born charges found by perturbation theory with r²SCAN.", "The strongest bonds set the cubic forces' share, which says little of a loosely held atom.", "The carriers' medians are weighted by the heat that each mode carries, and that of the free path needn't be the product of the other two. These medians follow whichever modes still carry the heat, so more scattering can raise them.", "Branches are counted from the lowest at each wavevector.", "The phonons' mesh has 810 wavevectors, and a listed mode's share of the heat is that of all its equivalent wavevectors together. The modes nearest Γ also stand for the longer waves that the mesh misses, so their shares, and those of the lowest frequencies, depend on the mesh.", "Tunnelling between branches is in the conductivity, and is left out of the shares of the heat and of the medians.", "The crystal is taken as perfectly ordered, and any mixing of its elements on one kind of site, as in a solid solution, would usually lower the conductivity, and greatly if their masses differ widely.", "An element's sites are numbered in the order in which the structure lists them.", "Wavevectors q are in the reciprocal axes of the conventional cell.", "The remaining notes are on the crystal's structure and ground state.", "The gap in r²SCAN is typically 20 to 30% too narrow, by our tests."], "caution": "The crystal's structure or ground state is in some doubt; see the notes after the results.", "structure": {"cell": {"a": 9.583, "b": 5.449, "c": 4.852}, "sites": [["Li", "8b", 0.1755, 0.158, 0], ["Ge", "4a", 0, 0.3209, 0.4912], ["O", "4a", 0, 0.3655, 0.8621], ["O", "8b", 0.1532, 0.1813, 0.3974]], "relaxed_in": "r²SCAN", "starting_structure": "a measured one from the Crystallography Open Database"}, "values": {"conductivity_W_per_m_K": 13, "conductivity_by_axis_W_per_m_K": {"a": 9.9, "b": 12, "c": 17}, "isotopically_pure_conductivity_W_per_m_K": 13, "conductivity_in_100_nm_grains_W_per_m_K": 7.9, "conductivity_by_axis_within_one_100_nm_grain_W_per_m_K": {"a": 5.6, "b": 7.1, "c": 11}, "frequency_below_which_heat_is_carried_in_100_nm_grains_cm-1": {"50%": 102, "90%": 292}, "percent_of_heat_by_the_lowest_three_branches_in_100_nm_grains": 63, "lattice_thermal_diffusivity_mm2_per_s": 4.7, "isochoric_heat_capacity_MJ_per_m3_K": 2.78, "heat_carriers": {"median_free_path_nm": 50, "median_speed_km_per_s": 3.3, "median_lifetime_ps": 15, "percent_of_heat_capacity_that_carries_half_the_heat": 1.1}, "frequency_below_which_heat_is_carried_cm-1": {"50%": 74, "90%": 256}, "percent_of_heat_by_frequency_cm-1": {"0 to 50": 29, "50 to 100": 37, "100 to 150": 12, "150 to 200": 6, "200 to 250": 5, "250 to 300": 5, "300 to 350": 2, "over 350": 3}, "percent_of_heat_by_branch": {"1": 29, "2": 32, "3": 16, "4": 2, "5": 2, "6": 3, "7 to 36": 16}, "modes_that_carry_the_most_heat": [{"branch": 2, "at": "q = (0, 0, 1/9)", "equivalent_wavevectors": 2, "frequency_cm-1": 29, "speed_km_per_s": 3.8, "lifetime_ps": 140, "percent_of_heat": 2.6}, {"branch": 1, "at": "q = (1/5, 1/9, 0)", "equivalent_wavevectors": 4, "frequency_cm-1": 33, "speed_km_per_s": 3.3, "lifetime_ps": 120, "percent_of_heat": 2.6}, {"branch": 2, "at": "q = (0, 1/9, 0)", "equivalent_wavevectors": 2, "frequency_cm-1": 27, "speed_km_per_s": 4.0, "lifetime_ps": 140, "percent_of_heat": 2.5}, {"branch": 1, "at": "q = (1/5, 1/9, 1/9)", "equivalent_wavevectors": 8, "frequency_cm-1": 42, "speed_km_per_s": 3.5, "lifetime_ps": 48, "percent_of_heat": 2.1}, {"branch": 2, "at": "q = (1/5, 1/9, 1/9)", "equivalent_wavevectors": 8, "frequency_cm-1": 44, "speed_km_per_s": 3.5, "lifetime_ps": 44, "percent_of_heat": 2.0}, {"branch": 1, "at": "q = (0, 0, 1/9)", "equivalent_wavevectors": 2, "frequency_cm-1": 28, "speed_km_per_s": 3.5, "lifetime_ps": 120, "percent_of_heat": 1.9}, {"branch": 1, "at": "q = (1/5, 0, 1/9)", "equivalent_wavevectors": 4, "frequency_cm-1": 37, "speed_km_per_s": 3.6, "lifetime_ps": 68, "percent_of_heat": 1.8}, {"branch": 2, "at": "q = (1/5, 1/9, 0)", "equivalent_wavevectors": 4, "frequency_cm-1": 37, "speed_km_per_s": 3.8, "lifetime_ps": 59, "percent_of_heat": 1.6}], "heat_capacity_weighted_anharmonic_linewidth_percent_of_frequency": 1.4, "cubic_forces_at_classical_thermal_displacements_percent_of_harmonic": 18, "four_phonon_percent_of_heat_carrying_phonons_scattering": 6, "tunnelling_percent_of_conductivity": 3}, "ground_state": {"method": "r²SCAN", "program": "dft", "energy_above_hull_meV_per_atom": 5, "magnetic_order": "none"}, "notes_on_the_results": {"notes": ["The conductivity would be 6% higher without four-phonon scattering, and 1% lower in the relaxation-time approximation.", "Our own correction for the longest sound waves, which phono3py's mesh samples poorly, gives 13% of the conductivity.", "The grains' walls are taken to scatter every phonon. The conductivity in grains includes 0.35 W/(m K) of tunnelling, which was calculated again with the walls' scattering added to the modes' widths. The values by axis within one grain include tunnelling.", "By the fitted force constants, the lowest optical mode at Γ is 155 cm⁻¹, moving the atoms mostly along a, with 62% of its kinetic energy on Ge and 32% on O (30% on O2); and the lowest mode of the waves that double the cell, at q = (1/2, 1/2, 0), is 97 cm⁻¹, moving the atoms mostly along a, with 60% of its kinetic energy on Ge and 36% on O (18% on O2 and 18% on O1). A mode can be low because its atoms are heavy, so these shares needn't show which atom is held most loosely.", "A separate calculation of its harmonic spectrum, by frozen waves, found no imaginary mode at its own wavevectors.", "The remaining notes are on the crystal's structure and ground state.", "The crystal lies 5 meV per atom above another structure of this formula, one built by analogy with a form of Li₂SnO₃, in space group C2/c."]}, "run_times": {"this_property": ["Drawing of randomly displaced supercells: 2 s on 4 vCPUs (AMD EPYC).", "r²SCAN single point, 120 runs: from 5 s (36 atoms, 12 k-points) to 51 s (60 atoms, 12 k-points) on 4 vCPUs, summing to 29 min.", "r²SCAN single point, 2 runs (60 atoms): 9 s (2×2×2 k-mesh) and 10 s (9 k-points) on 16 vCPUs.", "r²SCAN DFPT permittivity and Born charges with their ground state (12 atoms, 96 k-points, further k-points of its own for the field's response): 11 s on 4 vCPUs (Intel Xeon 6975P-C).", "phono3py and FourPhonon, phonon Boltzmann transport with three-phonon scattering and randomly sampled four-phonon processes, after a fit of force constants to given forces (12 atoms, 810 three-phonon q-points): 5.2 min on 16 vCPUs (AMD EPYC).", "Together these used 3.4 vCPU-hours."]}}